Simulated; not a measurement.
{"formula": "SrZnTi2O6", "space_group": "C2/c", "property": "dielectric response", "method": {"name": "r²SCAN perturbation theory, at 0 K", "program": "dft", "known_error": "In our tests against measurements, in r²SCAN, electronic permittivities under 5, in transition metals' compounds, were typically 10% off (4 crystals), and static ones under 20 were 4% off (85, mostly measured at room temperature)."}, "notes": ["The indices and the reflectance, at normal incidence, hold well below the gap and above the vibrations, and the polarisability is by Clausius and Mossotti's relation. A single permittivity is a mean over directions, and the single index and the reflectance follow from the mean electronic permittivity. The principal indices are listed lowest first, and the birefringence is their spread.", "Tensors have x along a and y in the plane of a and b, and a Born tensor is that of the atom at its site's listed position, with a row for each direction of the field. An element's sites are numbered in the structure's order.", "The listed frequencies are harmonic, at Γ and transverse, with each degenerate set given once. Stability away from Γ wasn't calculated.", "The remaining notes are on the crystal's structure and ground state.", "In a wide-gap oxide of Ti, V, Nb, Ta, Mo or W, the gap in r²SCAN is typically 0 to 15% below the measured edge of absorption, by our tests."], "values": {"static_permittivity": 12.5, "electronic_permittivity": 3.74, "ionic_permittivity": 8.76, "refractive_index": 1.93, "principal_refractive_indices": [1.909, 1.925, 1.967], "birefringence": 0.058, "reflectance_below_the_gap": 0.101, "electronic_polarisability_Å3_per_formula_unit": 16.5, "static_permittivity_tensor": [[17.7, 0, 3.7], [0, 8.91, 0], [3.7, 0, 10.8]], "electronic_permittivity_tensor": [[3.74, 0, 0.07], [0, 3.64, 0], [0.07, 0, 3.84]], "born_charges_e": [{"site": "Sr", "mean": 2.68, "tensor": [[2.4, 0, 0.11], [0, 2.92, 0], [0.08, 0, 2.74]]}, {"site": "Zn", "mean": 2.26, "tensor": [[2.27, 0, -0.03], [0, 2.31, 0], [0.23, 0, 2.2]]}, {"site": "Ti", "mean": 4.24, "tensor": [[4.53, 0.2, 0.21], [-0.54, 3.74, 0.22], [0.04, -0.12, 4.45]]}, {"site": "O1", "mean": -1.98, "tensor": [[-1.18, -0.53, -0.14], [-0.3, -3.05, -0.85], [-0.09, -0.93, -1.7]]}, {"site": "O2", "mean": -2.39, "tensor": [[-2.25, 0.37, 0.73], [0.49, -1.69, -1.38], [0.85, -1.53, -3.22]]}, {"site": "O3", "mean": -2.35, "tensor": [[-3.43, 0.14, -0.83], [0.45, -1.62, 0.13], [-0.96, 0.12, -1.99]]}], "infrared_active_frequencies_cm-1": [72, 101, 126, 149, 160, 178, 185, 220, 263, 268, 276, 308, 310, 350, 379, 387, 402, 418, 430, 438, 500, 571, 634, 647, 795, 798, 822], "permittivity_that_each_adds": [1.87, 0.02, 0.26, 0.02, 1.5, 0.75, 0.08, 0.59, 0.0, 0.03, 0.0, 0.29, 0.23, 0.14, 0.17, 0.01, 0.2, 0.19, 0.0, 0.25, 0.01, 0.91, 0.66, 0.36, 0.04, 0.15, 0.01], "other_optical_frequencies_cm-1": [21, 99, 113, 114, 134, 143, 194, 211, 216, 223, 225, 245, 262, 262, 308, 328, 348, 366, 394, 423, 427, 435, 485, 507, 634, 646, 685, 726, 812, 854], "highest_polar_longitudinal_frequency_cm-1": 889}, "structure": {"cell": {"a": 9.247, "b": 11.028, "c": 6.262, "beta": 114.74}, "sites": [["Sr", "4e", 0, 0.1061, 0.25], ["Zn", "4e", 0, 0.7973, 0.25], ["Ti", "8f", 0.146, 0.4212, 0.1734], ["O", "8f", 0.0958, 0.2713, 0.06], ["O", "8f", 0.1181, 0.4558, 0.4535], ["O", "8f", 0.1379, 0.0808, 0.6889]], "relaxed_in": "r²SCAN", "starting_structure": "a calculated one from the Alexandria database"}, "ground_state": {"method": "r²SCAN", "program": "dft", "energy_above_hull_meV_per_atom": 69, "magnetic_order": "none"}, "notes_on_the_results": {"notes": ["Of the 8.76 that the ions add to the mean permittivity, 1.87 comes from the vibration at 72 cm⁻¹ (kinetic energy 62% Sr, 20% Zn and 16% O), 1.50 from that at 160 cm⁻¹ (39% Zn, 32% O, 16% Sr and 13% Ti) and 0.91 from that at 571 cm⁻¹ (76% O and 24% Ti). The polar vibrations' mean frequency, weighted by what each adds and taken over inverse squares, is 133 cm⁻¹.", "The lowest optical vibration's kinetic energy is 75% Sr and 19% O, and the highest one's 83% O and 17% Ti.", "The structure's symmetry forbids piezoelectricity."]}, "run_times": {"this_property": ["r²SCAN DFPT Γ-point phonons, permittivity and Born charges with their ground state (20 atoms, 36 k-points, further k-points of its own for the field's response): 65 s on 16 vCPUs (Intel Xeon)."]}}